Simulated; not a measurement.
{"formula": "BaZnO2", "space_group": "P3_121", "property": "point defect", "of": {"defect": "Zn vacancy"}, "method": {"name": "HSE06 supercell at one k-point, with the atoms held where r²SCAN left them after a search in PBEsol, and corrected for its size", "program": "VASP 6.6.1, with our DFT code for the band gap and the permittivities, and pydefect 0.10.1 for the correction", "known_error": "This sort of defect wasn't checked systematically, but donors' levels deeper than 0.1 eV were 0.3 eV from measured ones on average, and anion vacancies' 0.5 eV; it binds localised holes less deeply than our study in r²SCAN, by up to 2 eV in the widest gaps."}, "notes": ["Charges from +2 to −2 were calculated, in a supercell of 72 atoms whose images lie 10.2 Å apart. There, at one mean-value k-point, away from Γ, VASP relaxed 31 defect structures with PBEsol, and then, with r²SCAN, the best at each charge that the defect held. A relaxation stops, often at its first step in the second functional, once it is predicted to gain under 4 meV more in the first or 8 meV in the second, and that gain is counted. One that runs out of steps may have up to 50 meV left. The size correction (after Kumagai and Oba) uses a static permittivity of 13.2 to 14.4 by axis.", "VASP then ran HSE06 on six of the defect's structures and on the perfect cell, with the atoms held. Those are the states that were stable in r²SCAN or might become so, and the hybrid hasn't tested any other charge. The valence-band top is the perfect cell's highest level, moved by r²SCAN's step from its k-point to the true top, and the gap of 3.9 eV is HSE06's by our DFT code.", "The remaining notes are on the crystal's structure and ground state.", "The gap in r²SCAN is typically 20 to 30% too narrow, by our tests."], "caution": "Some of these results are doubtful; see the notes after them.", "values": {"stable_charges": null, "transition_levels": null}, "structure": {"cell": {"a": 5.88, "c": 6.729}, "sites": [["Ba", "3a", 0.3458, 0, "1/3"], ["Zn", "3b", 0.4162, 0, "5/6"], ["O", "6c", 0.1269, 0.7035, 0.9592]], "relaxed_in": "r²SCAN", "starting_structure": "a measured one from the Crystallography Open Database"}, "ground_state": {"method": "r²SCAN", "program": "our DFT code", "energy_above_hull_meV_per_atom": 0, "magnetic_order": "none"}, "notes_on_the_results": {"notes": ["Its levels in HSE06 aren't settled, since not every run finished soundly.", "Counting from the valence-band top, the study from r²SCAN's energies, in the same gap, has (+2/+1) at 0.35 eV; (+1/0) at 1.10 eV; (0/−1) unsettled at 1.10 eV; (−1/−2) at 1.41 eV. That study's energy at a charge of −1 isn't plain r²SCAN's, whose self-interaction tends to spread a carrier. The trapped hole's energy is taken from its orbital, as calculated in the same structure without that carrier. Not all of that study's levels are settled.", "These further numbers aren't settled. By HSE06's own states, at +2, +1, 0, −1 and −2, (+2/+1) lies 0.44 eV above the valence-band top, the metastable (−1/−2) lies 1.14 eV above the valence-band top and (+1/−2) lies 1.23 eV above the valence-band top."]}, "run_times": {"this_property": ["Our DFT code, r²SCAN single point (12 atoms, 4×4×4 k-mesh): 11 s on 4 vCPUs (Intel Xeon Platinum 8488C).", "Our DFT code, HSE06 single point with band energies (12 atoms, 4×4×4 k-mesh, bands at 1 k-point): 26 s on 16 vCPUs (AMD EPYC).", "Our DFT code, r²SCAN single point with band energies (12 atoms, 5×5×5 k-mesh, bands at 4 k-points): 8 s on 4 vCPUs (AMD EPYC 9R45).", "Our DFT code, r²SCAN DFPT Γ-point phonons, permittivity and Born charges with their ground state (12 atoms, 100 k-points, further k-points of its own for the field's response): 86 s on 4 vCPUs (AMD EPYC 9R45).", "pydefect, finite-size charge corrections, 34 runs: 2 to 5 s each on 4 vCPUs, summing to 86 s.", "Its runs, timed or not, include those on the perfect crystal, and the semilocal search for the defect's structures."]}}